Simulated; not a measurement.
{"formula": "Pb2ZrTiO6", "space_group": "P4mm", "property": "pair of antisites", "of": {"defect": "Ti and Zr on each other's sites", "charge": 0}, "method": {"name": "r²SCAN supercell, relaxed in a fixed cell", "program": "dft", "known_error": "It wasn't checked against measurement; in our tests larger cells changed it by up to 0.52 eV, and may change it by more where the two atoms aren't neighbours or leave their sites."}, "notes": ["Two nearby atoms of unlike elements, from among Pb, Ti and Zr, were exchanged in a supercell of 80 atoms that repeats every 11.3 Å, and all atoms were relaxed in the fixed cell.", "Only the neutral defect was calculated, though in a crystal with a gap a charged one may cost less.", "The values leave out spin–orbit coupling.", "The remaining notes are on the crystal's structure and ground state.", "The gap in r²SCAN is typically 20 to 30% too narrow, by our tests.", "With spin–orbit coupling a gap in r²SCAN is usually too narrow, so it needn't be nearer the real one than the gap without."], "values": {"energy_to_exchange_two_nearby_atoms_eV": 0.32}, "structure": {"cell": {"a": 5.646, "c": 4.325}, "sites": [["Pb", "2c", 0.5, 0, 0], ["Zr", "1a", 0, 0, 0.4383], ["Ti", "1b", 0.5, 0.5, 0.4484], ["O", "1a", 0, 0, 0.8945], ["O", "1b", 0.5, 0.5, 0.8512], ["O", "4d", 0.2583, 0.2583, 0.3533]], "relaxed_in": "r²SCAN", "starting_structure": "a calculated one from the Materials Project"}, "ground_state": {"method": "r²SCAN", "program": "dft", "energy_above_hull_meV_per_atom": 21, "magnetic_order": "none"}, "notes_on_the_results": {"notes": ["The cheapest pair is Ti–Zr (3.99 Å), whose exchange takes 0.32 eV.", "The mean distance to the atoms that were nearest to each site goes from 1.74 to 1.94 Å with Zr on Ti's site (1 O) and from 2.07 to 1.95 Å with Ti on Zr's site (5 O, which end at 1.77 to 2.02 Å).", "The crystal's gap in r²SCAN is 2.80 eV, and the swap leaves no level deep in it, and no free electrons or holes.", "A learned potential (PET-OMat) gave DFT its first guess, and found no other low minimum by pushing the atoms around this pair, leaving aside any in which it goes back. Further pairs were relaxed only with that potential, which puts Pb–Ti (3.70 Å), another Pb–Ti (3.70 Å), Pb–Zr (3.72 Å) and 5 more higher, though it can misrank them.", "The remaining notes are on the crystal's structure and ground state.", "The crystal's relaxation began in space group P1 with 10 atoms in the primitive cell, and ended within 0.03 Å of the higher symmetry of space group P4mm."]}, "run_times": {"this_property": ["The learned potential PET-OMat, relaxations of a supercell with an antisite pair (80 atoms, 9 defect positions): 74 s on 16 vCPUs (Intel Xeon).", "r²SCAN relaxation in a fixed cell, 2 runs (80 atoms, 8 k-points): 48 s (5 steps) and 55 s (7 steps) on 16 vCPUs (Intel Xeon).", "r²SCAN single point, 3 runs (80 atoms): from 48 s to 75 s (both of those: 8 k-points, spin-polarised) on 16 vCPUs (Intel Xeon), summing to 3.2 min.", "r²SCAN single point, 2 runs (10 atoms): 7 s (64 k-points) and 19 s (216 k-points) on 4 vCPUs (Intel Xeon).", "Together these used 1.7 vCPU-hours.", "Its runs, timed or not, include those on the perfect crystal."]}}